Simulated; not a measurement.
{"formula": "Na2LiAlH6", "space_group": "Fm-3m", "property": "band gap", "method": {"name": "HSE06, without phonons or spin–orbit coupling, but for the values that name the coupling", "program": "dft", "known_error": "In our tests on 150 semiconductors to which it gave 1 to 4 eV, HSE06 missed the measured gap by 0.3 eV on average, and was up to about 1 eV too narrow in ionic ones."}, "structure": {"cell": {"a": 7.29}, "sites": [["Na", "8c", 0.25, 0.25, 0.25], ["Li", "4a", 0, 0, 0], ["Al", "4b", 0.5, 0.5, 0.5], ["H", "24e", 0.2617, 0, 0]], "relaxed_in": "r²SCAN", "starting_structure": "a calculated one from the Materials Project"}, "values": {"band_gap_eV": 3.79, "gap_type": "indirect", "valence_top_at": "X", "conduction_bottom_at": "Γ", "least_direct_gap_eV": 3.91, "least_direct_gap_at": "X", "band_gap_with_spin_orbit_eV": 3.79}, "ground_state": {"method": "r²SCAN", "program": "dft", "energy_above_hull_meV_per_atom": 0, "band_gap_eV": 3.37, "magnetic_order": "none"}, "notes_on_the_results": {"notes": ["Spin–orbit coupling doesn't change the gap in r²SCAN on this structure, and so is taken not to change HSE06's."]}, "run_times": {"this_property": ["HSE06 single point (10 atoms, 4×4×4 k-mesh): 6 s on 16 vCPUs (AMD EPYC).", "r²SCAN+SOC single point with band energies (10 atoms, 5×5×5 k-mesh, with a search for the band edges over many further k-points): 3 s on 16 vCPUs (AMD EPYC).", "Together these used 2.4 vCPU-minutes.", "Of these, the runs added for a study of the band edges with spin–orbit coupling (methods run: r²SCAN+SOC) used 48 vCPU-seconds.", "A calculation may also rest on runs that weren't added for it."]}}